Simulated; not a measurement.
{"formula": "C14H26NiO6", "space_group": "P-1", "property": "Bader charges", "method": {"name": "r²SCAN+rVV10, with Bader's analysis of the density", "program": "our DFT code", "known_error": "In our tests on over 100 crystals, our DFT code's and VASP's mean charges of an element differed by 0.01 e in the median, and by about 0.3 e at most, in perchlorates, where our DFT code's match a calculation with all the electrons."}, "notes": ["Sites are numbered by element in the order of the structure's list, and are given only where an element's atoms differ by 0.05 e or more.", "A Bader charge is not an oxidation state: in a salt it's usually smaller, and in an alloy it also counts how the atoms share the space.", "Our own script averages the atoms' charges, and gives any maximum of the density on a bond between two like atoms of a non-metal or metalloid to those atoms.", "The remaining notes are on the crystal's structure and ground state.", "Without a U, the gap in r²SCAN+rVV10 of a compound with moments on an open d shell can be several times too narrow.", "r²SCAN+rVV10 can choose the wrong magnetic order, or give one to a crystal that really has none."], "caution": "The crystal's structure or ground state is in some doubt; see the notes after the results.", "structure": {"cell": {"a": 5.2, "b": 8.632, "c": 9.044, "alpha": 74.99, "beta": 81.15, "gamma": 76.64}, "sites": [["Ni", "1a", 0, 0, 0], ["H", "2i", 0.0212, 0.5308, 0.3266], ["H", "2i", 0.2149, 0.798, 0.493], ["H", "2i", 0.1817, 0.1874, 0.2649], ["H", "2i", 0.2047, 0.5692, 0.8147], ["H", "2i", 0.2526, 0.5874, 0.4937], ["H", "2i", 0.2277, 0.9124, 0.6834], ["H", "2i", 0.2551, 0.4599, 1.0071], ["H", "2i", 0.3062, 0.1469, 0.4458], ["H", "2i", 0.3749, 0.3174, 0.2994], ["H", "2i", 0.4248, 0.0435, 0.7093], ["H", "2i", 0.4949, 0.7012, 0.3914], ["H", "2i", 0.497, 0.4186, 0.8578], ["H", "2i", 0.4989, 0.855, 0.9478], ["C", "2i", -0.003, 0.3491, 0.7504], ["C", "2i", 0.1378, 0.7604, 0.2818], ["C", "2i", 0.1532, 0.3176, 0.8721], ["C", "2i", 0.2822, 0.7065, 0.4242], ["C", "2i", 0.2825, 0.4505, 0.8874], ["C", "2i", 0.3503, 0.1909, 0.3218], ["C", "2i", 0.4011, 0.9162, 0.7358], ["O", "2i", 0.1526, 0.9016, 0.2], ["O", "2i", 0.1997, 0.1819, 0.9711], ["O", "2i", 0.3384, 0.8619, 0.8985]], "relaxed_in": "r²SCAN+rVV10", "starting_structure": "a measured one from the Crystallography Open Database"}, "values": {"mean_charges_e": {"Ni": 1.38, "H": 0.08, "C": 0.28, "O": -1.2}, "charges_of_unlike_sites_e": {"H1": 0.02, "H2": 0.04, "H3": 0.03, "H4": 0.03, "H5": 0.02, "H6": 0.02, "H7": 0.05, "H8": 0.01, "H9": 0.01, "H10": 0.03, "H11": 0.05, "H12": 0.06, "H13": 0.63, "C1": -0.08, "C2": 0.84, "C3": 0.81, "C4": -0.05, "C5": -0.05, "C6": -0.03, "C7": 0.5, "O1": -1.22, "O2": -1.23, "O3": -1.17}, "mean_basin_volumes_Å3": {"Ni": 8.7, "H": 6.1, "C": 9.0, "O": 14.0}}, "ground_state": {"method": "r²SCAN+rVV10", "program": "our DFT code", "energy_above_hull_meV_per_atom": 116, "magnetic_order": "ferromagnetic", "kind_of_order_is_decided_in_this_method": false}, "notes_on_the_results": {"notes": ["The remaining notes are on the crystal's structure and ground state.", "Its volume ends 7% smaller than in the measured structure from which it began. The calculation leaves out thermal and zero-point expansion.", "The magnetic order is undecided, since the lowest states are too close to rank with confidence."]}, "run_times": {"this_property": ["Our DFT code, r²SCAN+rVV10 single point with Bader charges (47 atoms, 120 k-points, spin-polarised): 93 s on 16 vCPUs (AMD EPYC)."]}}